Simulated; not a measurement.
{"formula": "La2NiRuB2N2", "space_group": "P-4m2", "property": "relaxed structure and formation energy", "method": {"name": "r²SCAN", "program": "dft", "known_error": "On compounds other than oxides and halides in our tests, it missed measured formation enthalpies by 0.06 eV per atom and volumes by 1.6% on average. Its competing phases and elements may have used any of our builds. Put on one zero, their energies agreed within 0.13 meV per atom in nine of ten, but about one magnetic run in fifty ended in another state."}, "notes": ["A learned potential took the relaxation's first steps, and DFT finished it. No distortion of lower symmetry was looked for, except any that an order of spins or orbitals brings, so the crystal may be unstable against one.", "The hull is built from a list of measured and predicted phases of these elements, in the same method. Most of those were relaxed by a learned potential and then loosely by DFT, which in a few left the potential's cell as it was.", "In our tests the cohesive energies of 22 transition metals missed by 0.4 eV per atom on average, and a compound carries its elements' errors in proportion.", "The states at the Fermi level are averaged over about 0.1 eV.", "Our list of phases has no other structure of this formula, so none was compared."], "values": {"formation_energy_eV_per_atom": -1.09, "energy_above_hull_meV_per_atom": 0, "cohesive_energy_eV_per_atom": 6.19, "band_gap_eV": 0.0, "states_at_fermi_level_per_eV_per_atom": 0.25, "unenhanced_sommerfeld_coefficient_mJ_per_K2_per_mol_of_atoms": 0.59, "density_g_per_cm3": 7.52, "volume_Å3_per_atom": 13.46, "magnetic_order": "none", "dimensions_of_bonding": 3, "is_polar": false, "nearest_neighbours_Å": {"B–N": 1.48, "Ni–B": 2.18, "Ru–B": 2.18, "La–N": 2.54}, "neighbours": {"La": "5 N (1 at 2.54 and 4 at 2.67 Å), 5 B (4 at 3.00 and 1 at 3.57 Å), 2 Ni at 3.11 Å, 2 Ru at 3.11 Å and 8 La (4 at 3.76 and 4 at 3.77 Å) [1 more B at 4.02 Å]", "Ni": "4 B at 2.18 Å, 4 Ru at 2.66 Å and 4 La at 3.11 Å [NiB₄ tetrahedron, angles 105 to 119°]", "Ru": "4 B at 2.18 Å, 4 Ni at 2.66 Å and 4 La at 3.11 Å [RuB₄ tetrahedron, angles 105 to 119°]", "B": "1 N at 1.48 Å, 2 Ni at 2.18 Å and 2 Ru at 2.18 Å", "N": "1 B at 1.48 Å and 5 La (1 at 2.54 and 4 at 2.67 Å)"}, "shortest_distances_of_other_pairs_Å": {"Ni–Ni": 3.77, "Ru–Ru": 3.77}, "lowest_mixture_of_other_formulas": [{"formula": "LaRu2B2", "space_group": "Fddd", "share_of_atoms": 0.312, "formation_energy_eV_per_atom": -0.593, "structure_is_by_analogy": true}, {"formula": "La3B2N5", "space_group": "P2_1/c", "share_of_atoms": 0.288, "formation_energy_eV_per_atom": -1.582, "structure_is_from": "the Materials Project"}, {"formula": "La3B2N4", "space_group": "Immm", "share_of_atoms": 0.238, "formation_energy_eV_per_atom": -1.514, "structure_is_from": "the Materials Project"}, {"formula": "LaNi5", "space_group": "P6/mmm", "share_of_atoms": 0.115, "formation_energy_eV_per_atom": -0.235, "structure_is_from": "the Materials Project"}, {"formula": "LaNi12B6", "space_group": "Cmc2_1", "share_of_atoms": 0.046, "formation_energy_eV_per_atom": -0.407, "structure_is_from": "the Materials Project"}], "energy_above_that_mixture_meV_per_atom": -42}, "structure": {"cell": {"a": 3.767, "c": 7.587}, "sites": [["La", "2g", 0, 0.5, 0.3255], ["Ni", "1a", 0, 0, 0], ["Ru", "1b", 0.5, 0.5, 0], ["B", "2g", 0, 0.5, 0.8552], ["N", "2g", 0, 0.5, 0.6598]], "relaxed_in": "r²SCAN", "before_relaxation": {"source": "a calculated one from the Open Quantum Materials Database", "space_group": "P-4m2", "cell": {"a": 3.764, "c": 7.591}, "sites": [["La", "2g", 0, 0.5, 0.3266], ["Ni", "1a", 0, 0, 0], ["Ru", "1b", 0.5, 0.5, 0], ["B", "2g", 0, 0.5, 0.8527], ["N", "2g", 0, 0.5, 0.658]]}}, "notes_on_the_results": {"notes": ["Through its 5 N, La shares edges with 8 La, and corners with 4 La (La–N–La 175°). That count leaves out Ni, Ru and B.", "The formation energy is relative to double hcp La, ferromagnetic fcc Ni, hcp Ru, α-rhombohedral B and N₂ molecules.", "No lower state came from starting with parallel or opposed spins.", "Its electrons could fill whole bands, but these overlap the next by at least 1.12 eV."]}, "run_times": {"relaxation_and_ground_state": ["The learned potential PET-OMat, first guess at the structure, which DFT may not use (8 atoms): 8 s on 4 vCPUs (Intel Xeon).", "r²SCAN single point, 12 runs: from 9 s (8 atoms, 294 k-points, light settings) to 29 s (16 atoms, 196 k-points, spin-polarised, light settings) on 4 vCPUs (AMD EPYC), summing to 3.2 min.", "r²SCAN single point (16 atoms, 192 k-points, spin-polarised, light settings): 16 s on 16 vCPUs (AMD EPYC).", "r²SCAN relaxation (8 atoms, 384 k-points, 7 steps): 24 s on 4 vCPUs (AMD EPYC).", "r²SCAN single point with band energies (8 atoms, 432 k-points, bands at 205 k-points): 26 s on 4 vCPUs (AMD EPYC).", "Together these used 21 vCPU-minutes."]}}